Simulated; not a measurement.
{"formula": "TiSn3O8", "space_group": "Immm", "property": "point defect", "of": {"defect": "Dy on Sn's site", "site": ["Sn", "2b", 0, 0.5, 0.5]}, "method": {"name": "r²SCAN supercell at one k-point, searched from several starting structures in PBEsol, corrected for its size, and set against HSE06's band edges, with the energies of the states that are stable or nearly so from a larger supercell of 252 atoms, with the 4f electrons of Dy held in the core, as many as Dy³⁺ has", "program": "VASP 6.6.1, with our DFT code for the band edges and the permittivity, and pydefect 0.10.1 for the correction", "known_error": "This sort of defect wasn't checked systematically, but donors' levels deeper than 0.1 eV were 0.4 eV from measured ones on average, and anion vacancies' 0.6 eV; any level at which the 4f shell of Dy gains or loses an electron is missing, and so is any charge that needs one, and localised holes were up to 0.8 eV too deep; formation energies were 0.5 eV off for Schottky and Frenkel pairs, nearly all in halides, and a like calculation of neutral oxygen vacancies was 0.8 eV off; those tests had no larger supercell."}, "notes": ["The 4f electrons of Dy are held in the core, so any band edge, level or trapping that they would bring is left out.", "Only the nearest neighbours are listed, so longer bonds may be left out. An element's sites are numbered in the order in which the structure lists them. In such a compound of Ti, HSE06's gap may be too wide as well as too narrow, and the levels' depths err with it. The edges' error also passes into the formation energies of charged states, and of those with a shallow or localised carrier.", "The remaining notes are on the crystal's structure and ground state.", "The gap in r²SCAN is typically 20 to 30% too narrow, by our tests."], "caution": "Some of these results are doubtful; see the notes after them.", "structure": {"cell": {"a": 6.291, "b": 6.669, "c": 6.681}, "sites": [["Ti", "2a", 0, 0, 0], ["Sn", "2b", 0, 0.5, 0.5], ["Sn", "4f", 0.2492, 0.5, 0], ["O", "4g", 0, 0.2997, 0], ["O", "4h", 0, 0.1964, 0.5], ["O", "8m", 0.2392, 0, 0.1906]], "relaxed_in": "r²SCAN", "starting_structure": "an ordered model of a disordered alloy, made by putting other elements into a structure from the Materials Project or the Crystallography Open Database and relaxing it with the learned potential PET-OMat"}, "values": {"host_band_gap_eV": 3.76, "stable_charges": [0, -1], "further_charges_may_be_stable": true, "transition_levels": [{"charges": "0/-1", "above_valence_band_eV": 0.54, "below_conduction_band_eV": 3.22, "kind": "hole localised at the defect"}], "formation_energy_with_fermi_level_at_valence_band_top_eV": {"+1": 2.77, "0": 2.54, "-1": 3.09}, "formation_energy_with_fermi_level_in_mid_gap_eV": 1.21, "growth_for_these_energies": {"favours_the_defect": "most", "chemical_potentials_from_elements_at_0_K_eV": {"Dy": -8.61, "Sn": -3.41}, "in_equilibrium_with": ["the phases into which the crystal would decompose, in its place", "O₂ gas at 1000 K and 1 bar", "solid SnO₂ from the Materials Project", "solid Dy₂Ti₂O₇ from the Materials Project"]}, "unpaired_electrons_outside_4f_shells": {"0": 1, "-1": 0}, "capture_of_a_carrier": {"charge_before": 0, "captures": "electron", "zero_phonon_line_eV": 3.22, "relaxation_energy_eV": 1.1, "mean_phonon_energy_meV": 54, "huang_rhys_factor": 20.3, "classical_barrier_to_nonradiative_capture_eV": 1.02, "emission_peak_if_radiative_eV": 2.12, "emission_width_at_300_K_eV": 0.65}}, "ground_state": {"method": "r²SCAN", "program": "our DFT code", "energy_above_hull_meV_per_atom": 28, "magnetic_order": "none"}, "notes_on_the_results": {"notes": ["Charges from +1 to −1 were calculated, in a supercell of 96 atoms whose images lie 11.3 Å apart. There, at one mean-value k-point, away from Γ, VASP relaxed 24 defect structures with PBEsol, and then, with r²SCAN, the best at each charge that the defect held. A relaxation stops, often at its first step in the second functional, once it is predicted to gain under 4 meV more in the first or 8 meV in the second, and that gain is counted. One that runs out of steps may have up to 50 meV left. The size correction (after Kumagai and Oba) uses a static permittivity of 19 to 23 by axis. Each of two sites of Sn had its own search through the charges. The numbers here are for the site Sn1, on which the defect costs least in r²SCAN, to within 0.05 eV, at a charge of 0.", "Aligned by the mean electrostatic potential, HSE06's valence-band top lies 0.83 eV below r²SCAN's, and its conduction-band bottom 0.48 eV above r²SCAN's, whose gap is 2.46 eV with the supercell's settings. These values leave out spin–orbit coupling, which hardly changes the ground state's gap. Unless it is said below, a deep level stays put while those edges move, so its depth changes by that edge's shift.", "With r²SCAN, VASP also relaxed the states that are stable or nearly so in a larger supercell, of 252 atoms whose images lie 14.8 Å apart, and corrected them likewise. That changed their energies by −0.08 eV at +1, −0.06 eV at 0 with the hole trapped and −0.04 eV at −1. The results include those changes, while the structures, the relaxation that follows a capture and any other state's energy are the first cell's. Counting from the valence-band top, the first cell alone gave (0/−1) at 0.52 eV.", "At the level (0/−1) the hole is localised on a single O (one with 1 Dy, 1 Sn and 1 Ti neighbours). Its energy is taken from the orbital that it empties, in the distorted cell with that orbital filled, since r²SCAN would spread it out, and moves with the valence-band top from r²SCAN to HSE06. It isn't known whether the defect can turn positive, since no starting structure put a second hole into the first one's distortion.", "At a charge of −1, it has 6 O at 2.15 to 2.24 Å, where Sn had 6 O at 2.02 to 2.08 Å. At a charge of 0 the defect has the localised hole. 73% of its orbital is on one O. The O's bond to Ti, of 1.87 Å, lengthens by 0.22 Å, its bond to Sn, of 2.04 Å, lengthens by 0.05 Å, and its bond to Dy, of 2.24 Å, lengthens by 0.11 Å.", "At a charge of +1 it or the atoms near it can rearrange, but the best such structure that was found misses being stable by 0.23 eV where it comes nearest: it has 6 O at 2.07 to 2.36 Å, where Sn had 6 O at 2.02 to 2.08 Å, and lies 0.6 Å off the site, and one O atom has moved 1.0 Å off its site.", "These energies put the crystal 28 meV per atom above its competing phases of other formulas, which is within the functional's error, so it is taken as level with them, which narrows the chemical potentials' range or fixes them.", "At a charge of 0 the defect can capture an electron from the conduction-band bottom, which frees 3.22 eV. The atoms then move, by 3.3 amu^½ Å in mass-weighted distance, and give 1.10 eV to phonons, so the emission peaks at 2.12 eV. Of that relaxation, 0.30 eV is the correction for the cell's size, mostly for the ions' polarisation beyond it. The motion and its forces are only those within the cell. By the forces that set off that motion, the phonons' mean energy is 54 meV, and so the Huang–Rhys factor is 20. That makes the band 0.58 eV wide at half its height in the cold, and 0.65 eV at 300 K. The two states' parabolas cross 1.0 eV up, which is the classical barrier to capture without light. Any error in HSE06's gap passes into these energies. Stiff modes rule the phonons' mean energy, so the Huang–Rhys factor is a lower bound. This isn't the light of a transition within Dy's own d or f shells, which wasn't calculated. The electron is taken from its band's edge, though by this method it first traps itself in this crystal, by 0.31 eV, which would lower the zero-phonon line by as much. In our tests in GaN, this method's emission peaks were 0.15 to 0.9 eV too low.", "The levels on the other site are only for information, and are from r²SCAN's energies in the first supercell, counted from HSE06's valence-band top. On Sn2 it costs 0.35 eV more in mid-gap, and has (+1/0) unsettled at 0.12 eV; (0/−1) at 0.49 eV.", "By this method a hole also traps itself in the perfect crystal, by 0.26 eV, so no more than the rest of its depth binds it to the defect.", "O₂ is taken as no richer than at 1000 K and 1 bar, and all else is at 0 K. With the Fermi level less than 0.67 eV below the conduction-band bottom its energy is below zero, so it would form until it had pushed the Fermi level back."]}, "run_times": {"this_property": ["Our DFT code, r²SCAN single point (12 atoms, 4×4×4 k-mesh): 6 s on 4 vCPUs (Intel Xeon Platinum 8375C).", "Our DFT code, HSE06 single point with band energies (12 atoms, 4×4×4 k-mesh, bands at 1 k-point): 25 s on 16 vCPUs (Intel Xeon).", "Our DFT code, r²SCAN single point with band energies (12 atoms, 5×5×5 k-mesh, bands at 4 k-points): 8 s on 4 vCPUs (Intel Xeon 6975P-C).", "Our DFT code, r²SCAN DFPT Γ-point phonons, permittivity and Born charges with their ground state (12 atoms, 108 k-points, further k-points of its own for the field's response): 29 s on 16 vCPUs (Intel Xeon).", "pydefect, finite-size charge corrections, 37 runs: 2 to 4 s each on 4 vCPUs (AMD EPYC), summing to 82 s.", "Its runs, timed or not, include those on the perfect crystal, and any on an element, but not those behind its hull of competing phases."]}}